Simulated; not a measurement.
{"formula": "BiOTeSe2", "space_group": "P4/nmm", "property": "plasma frequency and Fermi velocity", "method": {"name": "r²SCAN", "program": "The DFT code and BoltzTraP2 26.3.1", "known_error": "In our tests on 28 metals, its plasma frequencies missed the measured ones by 13% in the median and were mostly too high, most of all in the magnets Fe and FeSn, at 1.7 and 2.6 times the measured."}, "notes": ["BoltzTraP2 interpolated the bands from 598 irreducible k-points. The sums over the Fermi surface are at 300 K, without spin–orbit coupling. The plasma frequency is Drude's, unscreened. All electrons are taken to have one mean free path λ, which isn't calculated. Correlations that make electrons heavier are left out."], "values": {"plasma_frequency_eV": 5.9, "rms_fermi_velocity_1e5_m_per_s": 14.4, "resistivity_times_mean_free_path_1e-16_ohm_m2": 20.4, "lowest_plasma_frequency_eV": 0.29, "highest_plasma_frequency_eV": 7.23, "resistivity_times_mean_free_path_along_best_axis_1e-16_ohm_m2": 13.6, "resistivity_times_mean_free_path_along_worst_axis_1e-16_ohm_m2": null}, "structure": {"origin_choice": 2, "cell": {"a": 4.075, "c": 13.865}, "sites": [["Bi", "2c", 0.25, 0.25, 0.0877], ["O", "2a", 0.75, 0.25, 0], ["Te", "2c", 0.25, 0.25, 0.6232], ["Se", "2c", 0.25, 0.25, 0.3887], ["Se", "2c", 0.25, 0.25, 0.8082]], "relaxed_in": "r²SCAN", "starting_structure": "a calculated one from the Alexandria database"}, "ground_state": {"method": "r²SCAN", "program": "dft", "energy_above_hull_meV_per_atom": 38, "magnetic_order": "none"}, "notes_on_the_results": {"notes": ["The plasma frequency is 7.23 eV in the ab plane and 0.29 along c, with a root mean square of 5.90. On their own k-mesh, these sums have 0.15 states per eV and atom at the Fermi level.", "The resistivity times λ is 13.6 × 10⁻¹⁶ Ω m² in the ab plane and 7600 along c, with a harmonic mean of 20.4. A product of over 999 isn't given as a value, since it is only rough, and the k-mesh's noise can make it far too low."]}, "run_times": {"this_property": ["r²SCAN single point with band energies (10 atoms, 196 k-points, bands at 45 k-points): 18 s on 4 vCPUs (AMD EPYC).", "r²SCAN single point with band energies, 6 runs (10 atoms, 196 k-points): from 10 s (bands at 98 k-points) to 25 s (bands at 598 k-points) on 16 vCPUs (AMD EPYC), summing to 1.7 min.", "BoltzTraP2, band interpolation and Boltzmann transport, 4 runs (10 atoms, 4 bands): from 5 s (45 irreducible k-points) to 7 s (598 irreducible k-points) on 4 vCPUs (AMD EPYC), summing to 23 s.", "Together these used 29 vCPU-minutes."]}}